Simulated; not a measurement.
{"material": "Fd-3m MgCu₂(111) on Fm-3m Cu(111)", "family": "joints between two conductors", "design": {"substrate": "Cu", "film": "MgCu2", "fit": 1}, "method": "One abrupt interface between two stoichiometric slabs in vacuum, at 0 K, with the film strained to the substrate. Indices are on the axes of each space group's standard setting. Each crystal was relaxed beforehand in r²SCAN+rVV10 in VASP. The learned potential PET-MAD ranked its faces and endings, and with D3 chose the arrangement, and but for magnetic metals and some other magnets set the film's thinning and inner displacements and each slab's far face, which DFT holds as they are. r²SCAN+rVV10 in our DFT code (PAW, 480 eV, dipole correction) relaxed up to 6 Å on each side of the interface, and the same atoms of each slab alone, for up to three pairs of endings. The values are those of the pair with the highest work of separation less the cost of its two cuts, which is the potential's less what the bare slabs gain in DFT.", "check_against_measurements": {"summary": "The works were compared with published values for 30 pairs. The 6 pairs of solid elements, whose values rest on estimated surface energies, were 0.27 J/m² off (root mean square), but the 24 of a metal on a carbide, nitride or boride, mostly measured as liquid drops and then raised by 28% (the median by which the solid metals' calculated surface energies exceed their liquids' measured surface tensions), were 1.3 J/m² too high on average, and their differences hardly beat predicting none (1.15 against 1.26 J/m²). The work functions of 41 faces, nearly all of elements, were 0.31 eV off, and 0.11 eV too low on average. Works between other compounds, and the distance, are unchecked. About a fifth of the library was added after this comparison: most of its magnets, ordered alloys and semimetals, every crystal of over 24 atoms, and those with Pr, Nd or a noble gas.", "properties": {"work of separation": {"bar": "missed, with an error in a change of 1.18 J/m², against a bar of 0.45 and 1.44 for predicting no change", "least_change_taken_as_resolved": "1.45 J/m²"}, "contact potential": {"bar": "missed, with an error in a change of 0.41 eV, against a bar of 0.30 and 0.82 for predicting no change", "least_change_taken_as_resolved": "0.45 eV"}}}, "warnings": ["Nothing tests how far the two crystals would react in time, or whether this interface could be grown. Other faces, endings or oxygen contents can give very different values."], "substrate": {"formula": "Cu", "space_group": "Fm-3m", "lattice_lengths_A": [3.569, 3.569, 3.569], "face": "(111)", "cells_in_the_ending": 1, "outer_planes_before_relaxing": "Cu, Cu at 2.1 Å", "bare_work_function_eV": 4.93}, "film": {"formula": "MgCu2", "space_group": "Fd-3m", "lattice_lengths_A": [6.94, 6.94, 6.94], "face": "(111)", "cells_in_the_ending": 1, "outer_planes_before_relaxing": "Cu₃, Mg at 1.5 Å, Cu at 2.0 Å, Mg at 2.5 Å", "on_the_relaxed_bare_face": "each element's outermost atom lies at a depth of 0.0 Å for Cu and 1.2 Å for Mg", "note": "The lattice lengths are the unstrained crystal's, and the bare levels the strained film's.", "bare_work_function_eV": 4.49}, "fit": "1 cell of MgCu₂(111) on 4 of Cu(111), with [01-1] along [10-1], in 22.1 Å² and 42 atoms; the film is strained by +2.9% and +2.9% in the plane and −1.8% along its normal", "values": {"work_of_separation_J_per_m2": 3.36, "shortest_distance_across_A": 2.47, "contact_potential_eV": -0.44}, "standard_errors": {}, "definitions": {"work_of_separation_J_per_m2": "The energy to part the interface into two relaxed slabs, with the film still strained.", "shortest_distance_across_A": "The shortest distance between an atom of the substrate and one of the film.", "contact_potential_eV": "The film's work function less the substrate's, on the bare faces that join."}, "search": ["the learned potential PET-MAD, with D3's dispersion, relaxed 48 placings of 3 pairs of endings, and has a work of separation of 3.73 J/m² for this one", "MgCu₂ ends, before relaxing and in one cell of its face, in Cu₃, Mg at 1.5 Å, Cu at 2.0 Å, Mg at 2.5 Å"], "other_endings": ["in the same DFT with MgCu₂ ending in Mg, Cu at 0.5 Å, Mg at 1.0 Å, Cu₃ at 2.5 Å, which ranks 0.57 J/m² behind: contact potential −1.00 eV and work of separation 2.78 J/m², with a bare work function of 3.93 eV for MgCu₂ and Cu–Cu nearest across (its joined cell's furthest atom, of Mg, moved 0.29 Å)", "in the same DFT with MgCu₂ ending in Mg, Cu₃ at 1.5 Å, which ranks 1.21 J/m² behind: contact potential −1.48 eV and work of separation 2.26 J/m², with a bare work function of 3.45 eV for MgCu₂ and Mg–Cu nearest across (its joined cell's furthest atom, of Mg, moved 0.76 Å)"], "bonding": "shortest distance across 2.47 Å (Cu–Cu, the film's atom first); contacts within 1.17 times their covalent radii and 0.7 Å of both atoms' shortest: Cu–Cu 40.8 per nm² at 2.47–2.49 Å", "structure": {"cell_A": [[5.048, 0.0, 0.0], [-2.524, 4.372, 0.0], [0.0, 0.0, 35.84]], "symbols": "Cu Cu Cu Cu Cu Cu Cu Cu Cu Cu Cu Cu Cu Cu Cu Cu Cu Cu Cu Cu Cu Cu Cu Cu Mg Cu Mg Cu Cu Cu Mg Cu Mg Cu Cu Cu Mg Cu Mg Cu Cu Cu", "substrate_atoms": 24, "positions_from_the_learned_potential_A": [[1.26, 0.72, 6.83], [-0.0, 1.45, 8.86], [0.0, 0.0, 10.89], [1.27, 0.74, 12.93], [0.01, 1.47, 14.95], [0.0, 0.01, 16.95], [0.0, 2.91, 6.83], [-1.26, 3.64, 8.86], [-1.26, 2.19, 10.89], [0.0, 2.92, 12.91], [-1.25, 3.65, 14.95], [-1.23, 2.21, 17.02], [3.79, 0.72, 6.83], [2.52, 1.45, 8.86], [2.53, 0.0, 10.89], [3.79, 0.73, 12.93], [2.53, 1.47, 14.98], [0.01, 4.36, 17.01], [2.52, 2.91, 6.83], [1.26, 3.64, 8.86], [1.27, 2.19, 10.89], [2.53, 2.92, 12.93], [1.26, 3.65, 14.95], [1.25, 2.21, 17.0], [-0.01, 2.93, 29.01], [5.04, 0.02, 28.65], [2.52, 1.47, 28.16], [-0.01, 1.47, 26.69], [-1.28, 3.65, 26.7], [1.26, 3.65, 26.7], [2.51, 1.47, 25.18], [-0.01, 2.93, 24.74], [5.04, 0.01, 24.27], [2.52, 0.01, 22.79], [1.25, 2.2, 22.79], [-1.26, 2.21, 22.79], [-0.01, 0.01, 21.33], [2.52, 1.47, 20.88], [-0.01, 2.93, 20.15], [2.52, 2.95, 18.98], [3.8, 0.73, 18.98], [1.24, 0.73, 18.98]], "relaxed_positions_A": [[1.26, 0.72, 6.83], [-0.0, 1.45, 8.86], [0.0, 0.0, 10.89], [1.27, 0.73, 12.94], [0.01, 1.46, 14.98], [0.02, 0.0, 17.0], [0.0, 2.91, 6.83], [-1.26, 3.64, 8.86], [-1.26, 2.19, 10.89], [0.01, 2.92, 12.93], [-1.25, 3.64, 14.99], [-1.23, 2.19, 17.04], [3.79, 0.72, 6.83], [2.52, 1.45, 8.86], [2.53, 0.0, 10.89], [3.79, 0.73, 12.94], [2.53, 1.46, 15.0], [0.02, 4.36, 17.04], [2.52, 2.91, 6.83], [1.26, 3.64, 8.86], [1.27, 2.19, 10.89], [2.53, 2.92, 12.94], [1.27, 3.64, 14.98], [1.26, 2.2, 17.05], [0.02, 2.91, 29.09], [5.07, -0.0, 28.73], [2.54, 1.45, 28.24], [0.02, 1.45, 26.77], [-1.25, 3.64, 26.77], [1.29, 3.64, 26.78], [2.54, 1.45, 25.26], [0.02, 2.91, 24.82], [5.07, -0.0, 24.35], [2.54, -0.01, 22.86], [1.27, 2.19, 22.86], [-1.24, 2.19, 22.86], [0.02, -0.0, 21.4], [2.55, 1.45, 20.93], [0.02, 2.91, 20.22], [2.55, 2.93, 19.03], [3.83, 0.71, 19.03], [1.27, 0.71, 19.03]], "largest_force_eV_per_A": 0.011}, "run_times": ["structure search with the learned potential PET-MAD and D3 (42 atoms): 92 s on 16 vCPUs (AMD EPYC).", "r²SCAN+rVV10 relaxation of a slab in our DFT code, 7 runs (18 to 42 atoms): 20 to 119 s each on 16 vCPUs (AMD EPYC, Intel Xeon).", "r²SCAN+rVV10 single point of a slab in our DFT code, 7 runs (18 to 42 atoms): 14 to 187 s each on 16 vCPUs (AMD EPYC, Intel Xeon)."]}